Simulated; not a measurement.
{"formula": "RbZnBe3F9", "space_group": "P-6c2", "property": "point defect", "of": {"defect": "Al on Be's site"}, "method": {"name": "r²SCAN supercell at one k-point, searched from several starting structures in PBEsol, corrected for its size, and set against HSE06's band edges", "program": "VASP 6.6.1, with our DFT code for the band edges and the permittivity, and pydefect 0.10.1 for the correction"}, "notes": ["Charges from +1 to −1 were calculated, in a supercell of 84 atoms whose images lie 9.7 Å apart. There, at one mean-value k-point, away from Γ, VASP relaxed 13 defect structures with PBEsol, and then, with r²SCAN, the best at each charge that the defect held. A relaxation stops, often at its first step in the second functional, once it is predicted to gain under 4 meV more in the first or 8 meV in the second, and that gain is counted. One that runs out of steps may have up to 50 meV left. The size correction (after Kumagai and Oba) uses a static permittivity of 4.3 to 5.1 by axis.", "The remaining notes are on the crystal's structure and ground state.", "The gap of a halide in r²SCAN is typically 25 to 35% too narrow, by our tests."], "caution": "Some of these results are doubtful; see the notes after them.", "structure": {"cell": {"a": 6.675, "c": 9.674}, "sites": [["Rb", "2a", 0, 0, 0], ["Zn", "2c", "1/3", "2/3", 0], ["Be", "6k", 0.4561, 0.0559, 0.25], ["F", "6k", 0.4249, 0.2766, 0.25], ["F", "12l", 0.0817, 0.4213, 0.1192]], "relaxed_in": "r²SCAN", "starting_structure": "a calculated one from the Materials Project"}, "values": {"host_band_gap_eV": 8.8, "stable_charges": [1, -1], "transition_levels": [{"charges": "+1/-1", "above_valence_band_eV": 6.57, "below_conduction_band_eV": 2.23}], "formation_energy_with_fermi_level_at_valence_band_top_eV": {"+1": -3.76, "0": 3.31, "-1": 9.39}, "formation_energy_with_fermi_level_in_mid_gap_eV": 0.65, "growth_for_these_energies": {"favours_the_defect": "most", "chemical_potentials_from_elements_at_0_K_eV": {"Al": -3.61, "Be": -2.57}, "in_equilibrium_with": ["elemental Zn", "solid BeF₂ from the Materials Project", "solid RbBe₂F₅ from the Materials Project", "solid RbZnAlF₆ (structure by analogy)"]}, "capture_of_a_carrier": {"charge_before": -1, "captures": "hole", "zero_phonon_line_eV": 6.08, "relaxation_energy_eV": 2.31, "mean_phonon_energy_meV": null, "huang_rhys_factor": null, "classical_barrier_to_nonradiative_capture_eV": null, "emission_peak_if_radiative_eV": 3.77, "emission_width_at_300_K_eV": 0.94}}, "ground_state": {"method": "r²SCAN", "program": "our DFT code", "energy_above_hull_meV_per_atom": 0, "magnetic_order": "none"}, "notes_on_the_results": {"notes": ["Aligned by the mean electrostatic potential, HSE06's valence-band top lies 1.43 eV below r²SCAN's, and its conduction-band bottom 0.39 eV above r²SCAN's, whose gap is 6.98 eV with the supercell's settings. Unless it is said below, a deep level stays put while those edges move, so its depth changes by that edge's shift.", "The level (+1/−1) takes more than one electron at once (negative U), and there the charge 0 lies 0.49 eV higher.", "At a charge of +1, it has 5 F at 1.68 to 1.94 Å, where Be had 4 F at 1.53 to 1.59 Å, and lies 0.5 Å off the site, and one F atom has moved 1.0 Å towards the defect's site. At a charge of −1, it has 4 F at 1.76 to 1.98 Å, where Be had 4 F at 1.53 to 1.59 Å, and lies 0.6 Å off the site, and one F atom has moved 2.1 Å off its site.", "At a charge of −1 the defect can capture a hole from the valence-band top, which frees 6.08 eV. The atoms then rearrange, by 14.3 amu^½ Å in mass-weighted distance, and give 2.31 eV to phonons, so the emission peaks at 3.77 eV. Of that relaxation, 0.57 eV is the correction for the cell's size, mostly for the ions' polarisation beyond it. The motion and its forces are only those within the cell. An atom moves by 1.5 Å or more, so that distance is too long if a like site lies nearer. By the forces that set off that motion, the phonons' mean energy is 55 meV, and so the Huang–Rhys factor is 42. That makes the band 0.84 eV wide at half its height in the cold, and 0.94 eV at 300 K. The two states' parabolas cross 1.5 eV up, which is the classical barrier to capture without light. Any error in HSE06's gap passes into these energies. This capture is at the level (0/−1), 6.08 eV above the valence-band top and 2.72 eV below the conduction-band bottom. That isn't among the levels above, since the state at a charge of 0 misses being stable by 0.49 eV where it comes nearest. In that state, with one unpaired electron and 55% of the atoms' spin on one Zn and one Al, it has 4 F at 1.70 to 1.80 Å, where Be had 4 F at 1.53 to 1.59 Å, and lies 0.5 Å off the site, and one F atom has moved 1.6 Å off its site. One pair of parabolas doesn't describe so long a move, so the phonons' energy, the Huang–Rhys factor and the barrier can't be trusted. The hole is taken from its band's edge, though by this method it first traps itself in this crystal, by 1.62 eV, which would lower the zero-phonon line by as much. In our tests in GaN, this method's emission peaks were 0.15 to 0.9 eV too low.", "F₂ is taken as no richer than at 1000 K and 1 bar, and all else is at 0 K. With the Fermi level less than 3.76 eV above the valence-band top its energy is below zero, so it would form until it had pushed the Fermi level back.", "Only the nearest neighbours are listed, so longer bonds may be left out. HSE06 often makes so wide a gap too narrow, by a few tenths of an eV or, in the widest, by over 2 eV, so levels may lie further from one edge or both than is given, and one just inside the true gap may be missed. The edges' error also passes into the formation energies of charged states, and of those with a shallow or localised carrier."], "on_the_method": {"known_error": "Twenty donors' levels were 0.15 eV from measured ones on average, but the seven deeper than 0.1 eV were 0.4 off and the worst 1.4; formation energies were 0.5 eV off for Schottky and Frenkel pairs, nearly all in halides, and a like calculation of neutral oxygen vacancies was 0.8 eV off."}}, "run_times": {"this_property": ["Our DFT code, r²SCAN single point (28 atoms, 48 k-points): 18 s on 4 vCPUs (Intel Xeon).", "Our DFT code, HSE06 single point with band energies (28 atoms, 18 k-points, bands at 1 k-point): 59 s on 16 vCPUs (Intel Xeon).", "Our DFT code, r²SCAN single point with band energies (28 atoms, 75 k-points, bands at 4 k-points): 26 s on 4 vCPUs (Intel Xeon).", "Our DFT code, r²SCAN DFPT Γ-point phonons, permittivity and Born charges with their ground state (28 atoms, 48 k-points, further k-points of its own for the field's response): 1.8 min on 16 vCPUs (Intel Xeon).", "pydefect, finite-size charge corrections, 12 runs: 2 to 4 s each on 4 vCPUs, summing to 34 s.", "Its runs, timed or not, include those on the perfect crystal, and any on an element, but not those behind its hull of competing phases."]}}